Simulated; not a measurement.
{"formula": "LiZnPO4", "space_group": "Pna2_1", "property": "spin–orbit splittings at the band edges", "method": {"name": "r²SCAN with spin–orbit coupling", "program": "dft", "known_error": "In our tests on 11 semiconductors with no atom heavier than tellurium, r²SCAN's split-off energies were typically 5% under the measured ones (in Carrier and Wei, arXiv:cond-mat/0403409), while its gaps are usually too narrow, and its spin splittings have had only one test against measurement (Sakano et al., arXiv:1205.3005)."}, "notes": ["The bands, and so the gap, were made self-consistent with spin–orbit coupling, with no atom moved.", "Coordinates of k are in the reciprocal axes of the conventional cell.", "The remaining notes are on the crystal's structure and ground state.", "The gap in r²SCAN is typically 20 to 30% too narrow, by our tests."], "structure": {"cell": {"a": 10.007, "b": 4.96, "c": 6.652}, "sites": [["Li", "4a", 0.1546, 0.1848, 0], ["Zn", "4a", 0.1551, 0.1851, 0.5004], ["P", "4a", 0.0935, 0.6833, 0.7502], ["O", "4a", 0.0559, 0.2433, 0.2519], ["O", "4a", 0.1143, 0.3749, 0.7492], ["O", "4a", 0.1594, 0.7988, 0.5588], ["O", "4a", 0.1603, 0.8003, 0.94]], "relaxed_in": "r²SCAN", "starting_structure": "a calculated one from the Materials Project"}, "values": {"r²SCAN_gap_without_the_coupling_eV": 4.93, "r²SCAN_gap_with_the_coupling_eV": 4.93, "valence_top_at": "near k = (0, 0.17, 0)", "conduction_bottom_at": "Γ", "valence_spin_splitting_meV": 3, "conduction_spin_splitting_meV": 0, "conduction_spin_splitting_coefficient_α_eV_Å": "under 0.05"}, "ground_state": {"method": "r²SCAN", "program": "dft", "energy_above_hull_meV_per_atom": 0, "magnetic_order": "none"}, "notes_on_the_results": {"notes": ["Without the coupling, neither edge is a threefold level that lies clear of the other bands, so no split-off energy is given.", "Spins at the valence edge: the band's two branches lie 2.7 meV apart. The edge is a valley away from the k-points at which time reversal makes them meet, so it has no linear coefficient.", "Spins at the conduction edge: the band's two branches lie within 1 meV of each other. Near Γ they have no splitting that is linear in k, or one with a coefficient under 0.05 eV Å."]}, "run_times": {"this_property": ["r²SCAN+SOC single point with band energies (28 atoms, 36 k-points, with a search for the band edges over many further k-points): 94 s on 16 vCPUs (AMD EPYC)."]}}